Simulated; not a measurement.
{"what": "The passage of one O₂ molecule from the gas through monolayer h-BN with a ten-atom hole (two fused rings) whose 8 rim atoms each carry one H.", "series": ["Gases through monolayer h-BN with a ten-atom hole (two fused rings) whose 8 rim atoms each carry one H (the gas changes)", "O₂ through openings in monolayer h-BN (the opening changes)", "O₂ through sheets with a ten-atom hole (two fused rings) whose 8 rim atoms each carry one H (the sheet changes)"], "method": "Plane-wave PAW DFT in VASP 6.6.1, with Gaussian smearing of 0.01 eV, and a correction of the energy for the cell's dipole. Structures, and every value that names no other method, are from r²SCAN+rVV10 on Γ alone, at its own lattice constant. Structures, paths and vibrations are on quicker settings (450 eV, coarser grids and softer datasets), and the values under energies are single points at 500 eV. At each minimum and top the next lower total moment was tried too. So was the next higher, if the free guest and the empty sheet have that much, if moments were opposed, or if the gap for turning a spin was under 1.2 eV. Where a low-lying state had two or more unpaired electrons on separate atoms, one start with those opposed was tried as well. The values of HSE06+D3(BJ), rev-vdW-DF2, RPBE+D3(0) are single points at those structures, from r²SCAN+rVV10's lowest spin state and any of another total within 0.4 eV, and not their own minima or saddles. D3 is added by the library dftd3, with no three-body term. The periodic cell is neutral, with one guest, and the sheet free-standing, with no substrate or field. Spin is collinear, with no spin–orbit coupling. Energies are static, with no zero-point or thermal terms, except where they say so.", "search": "The learned potential PET-MAD-S 1.6 proposed the structures. It relaxed the gas from 36 random places and turns within the sheet, each at a fixed height and within 3.3 Å of the defect's middle, and from ten above it. From 2 of the lowest of those in which the gas and the sheet stayed whole, it pulled the gas out to both sides, which gave 2 whole ways through. r²SCAN+rVV10 followed the lowest 2 unlike ones from end to end, by our own optimiser: each image was relaxed across the path, with a spring to its proposed place, and the saddles of any highest humps were then converged with no spring. A saddle's order was tested only in the gas's own vibrations. Minima were relaxed in r²SCAN+rVV10 with every atom free and the cell fixed. No way was tried on which the gas comes out in pieces or changes atoms with the sheet, and reactions weren't searched for, so a lower route or minimum may exist.", "lab_check": "This kind missed four of its five marks against measurements, in r²SCAN+rVV10, one of them only for want of two rates. The barriers out of bilayer silica's cage for Ar, Kr and Xe are 1% under, 11% over and 22% over those that we infer from release temperatures on Ru (Zhong et al., Adv. Funct. Mater. 29, 1806583), so their rise from Ar to Xe is 57% too steep. Ten wells on graphene are 19% deeper in all than values scaled from graphite's, and neon's twice as deep. Three wells' heights are within 4%. Of twelve measured limits on rates through perfect sheets, ten are met, and for two we have no rate. We found no measured barrier for a known vacancy, boundary or hole, so those are unchecked.", "known_errors": "The search can miss a lower path or minimum. Eight random cases were searched again, harder and from another seed: seven gave the same within 2 meV, and one a top 16% higher. In cells 1.8 times as large, three cases on graphene and h-BN had tops and wells within 7%. The other functionals are at the main one's lattice constant, so part of their spread is strain. In graphene and h-BN, RPBE gains about 0.8 eV for each Å by which the sheet's bonds lengthen in all, which can be most of a low barrier, and rev-vdW-DF2 a third of that. On the chalcogenides that turns the relaxations' noise into up to 0.01 eV, or all of helium's well. ", "definitions": "Energies count from the free, relaxed gas and the empty sheet, unless they say otherwise. The path runs from above the sheet to below it. A height is that of the gas's centre of mass over the sheet's middle plane, as that lies about the opening. A well is a minimum in which the gas is whole, and none of its atoms lies within 1.2 times their covalent radii's sum of one of the sheet's. A minimum that fails that test counts as bonded, but for a noble gas's. The energy that is simply called the well's is that of the lowest before the path's first hump, or where the faces are alike or, as here, a flat sheet buckles by under 0.3 Å, of any deeper one after its last, whose mirror image would come first. One within the opening is any between the first and last humps, and can lie outside the sheet. The contacts are the shortest, and the tightest for the atoms' covalent radii, and needn't be whole shells. An element's widening is the mean move, away from the gas and within the sheet's plane, of its atom that is nearest to the gas and any up to 0.3 Å further. A tilt is the angle of the molecule's axis from the upward normal.", "doubts": ["Some of these results are doubtful; see the notes after them."], "empty_sheet": {"cell": "B43N43H8", "lattice_constant_A": 2.498, "faces_are_alike": false, "widest_straight_channel_radius_to_the_nuclei_A": 2.17, "buckling_A": 0.24, "cell_moment_muB": 0, "gap_between_the_cells_levels_at_Γ_eV": {"r²SCAN+rVV10": 4.91, "HSE06+D3(BJ)": 5.62}, "about": "This is the lowest form that was found from starts near the plain cut. One whose atoms have hopped to other sites could be lower.", "largest_move_as_the_opening_relaxed_A": 0.45}, "free_gas": {"bonds_A": ["O–O 1.223"], "moment_muB": {"r²SCAN+rVV10": 2.0, "HSE06+D3(BJ)": 2.0, "rev-vdW-DF2": 2.0, "RPBE+D3(0)": 2.0}}, "outcome": "The search met a minimum in which the gas has bonded to the sheet, 2.07 eV under the free gas in r²SCAN+rVV10, which includes any change in the sheet's own form. The barrier to that wasn't calculated.", "energies": {"top_over_the_free_gas_eV": {"r²SCAN+rVV10": 0.049, "HSE06+D3(BJ)": 0.2, "rev-vdW-DF2": 0.037, "RPBE+D3(0)": -0.069}, "well_over_the_free_gas_eV": {"r²SCAN+rVV10": -0.12, "HSE06+D3(BJ)": -0.073, "rev-vdW-DF2": -0.107, "RPBE+D3(0)": -0.118}, "bonded_minimum_over_the_free_gas_eV": {"r²SCAN+rVV10": -2.07, "HSE06+D3(BJ)": -2.04, "rev-vdW-DF2": -2.13, "RPBE+D3(0)": -1.84}, "top_over_the_well_eV": {"r²SCAN+rVV10": 0.168, "HSE06+D3(BJ)": 0.274, "rev-vdW-DF2": 0.144, "RPBE+D3(0)": 0.05}}, "agreement": {"top_over_the_free_gas": "The 4 functionals span 0.27 eV (549% of r²SCAN+rVV10's value), and differ in sign.", "well_over_the_free_gas": "The 4 functionals span 0.047 eV (39% of r²SCAN+rVV10's value), and agree on the sign.", "note": "At the top the sheet's bonds are 0.29 Å longer in all than when it is empty. By a fit across our cases, that alone lowers RPBE+D3(0)'s value by about 0.2 eV, as the sheet isn't at its own lattice constant, so the spread here isn't that of the fully relaxed methods."}, "the_gas's_vibrations_per_cm": {"about": "Harmonic, with the sheet held still, and negative where imaginary. Those under about 100 are within the noise.", "free": [1645], "at_the_top": [-46, 48, 91, 122, 1625], "along_the_path": -91}, "what_zero_point_energy_would_add_to_the_top_eV": 0.018, "rates": {"about": "Passages a second through one opening, from the gas at 1 bar, by harmonic transition-state theory with no tunnelling: the prefactor times exp(−top/kT). The prefactor has the ideal gas's free energy, and its vibrations and zero-point energy, free and at the top, with the sheet held still and soft or imaginary modes taken as at least 50 cm⁻¹. It counts one saddle, however many alike there are, and assumes that the opening is empty, so it's rough, by a factor of ten or more. A method whose rate would exceed that at which the gas arrives at the channel is left out.", "at_25_C": {"the_gas's_entropy_J_per_mol_K": 205, "log10_of_arrivals_per_s": 8.6, "log10_of_the_prefactor_per_s": 5.9, "log10_of_the_rate_per_s": {"r²SCAN+rVV10": 5.1, "HSE06+D3(BJ)": 2.5, "rev-vdW-DF2": 5.3, "RPBE+D3(0)": 7.1}, "spread_in_decades": 4.5}, "at_400_C": {"the_gas's_entropy_J_per_mol_K": 230, "log10_of_arrivals_per_s": 8.4, "log10_of_the_prefactor_per_s": 6.4, "log10_of_the_rate_per_s": {"r²SCAN+rVV10": 6.1, "HSE06+D3(BJ)": 4.9, "rev-vdW-DF2": 6.2, "RPBE+D3(0)": 6.9}, "spread_in_decades": 2.0}}, "well_before_the_top": {"height_A": 1.97, "from_the_axis_A": 0.05, "tilt_degrees": 89, "own_bonds_A": ["O–O 1.224"], "closest_contacts_A": ["O to H 2.62", "O to H 2.64", "O to H 2.93", "O to H 2.94", "O to H 2.95", "O to H 2.96"], "bader_charge_e": -0.01, "largest_move_of_a_sheet_atom_A": 0.41, "cell_moment_muB": {"r²SCAN+rVV10": 2.0, "HSE06+D3(BJ)": 2.0, "rev-vdW-DF2": 2.0, "RPBE+D3(0)": 2.0}, "gap_between_the_cells_levels_at_Γ_eV": {"r²SCAN+rVV10": 1.58, "HSE06+D3(BJ)": 2.78}}, "bonded_minimum": {"height_A": 1.19, "from_the_axis_A": 1.58, "tilt_degrees": 59, "own_bonds_A": ["O–O 1.455"], "closest_contacts_A": ["O to B 1.40", "O to H 0.98"], "bader_charge_e": -1.46, "largest_move_of_a_sheet_atom_A": 2.06, "sheet_bonds_opened": ["B–H from 1.20 to 2.66 Å"], "cell_moment_muB": 0, "gap_between_the_cells_levels_at_Γ_eV": {"r²SCAN+rVV10": 4.46, "HSE06+D3(BJ)": 5.46}}, "top_of_the_path": {"height_A": -0.17, "from_the_axis_A": 0.15, "tilt_degrees": 19, "own_bonds_A": ["O–O 1.225"], "closest_contacts_A": ["O to H 2.39", "O to H 2.41", "O to H 2.43", "O to H 2.45", "O to H 2.52", "O to H 2.54"], "bader_charge_e": -0.03, "widening_A": {"H": 0.08}, "largest_move_of_a_sheet_atom_A": 0.94, "cell_moment_muB": {"r²SCAN+rVV10": 2.0, "HSE06+D3(BJ)": 2.0, "rev-vdW-DF2": 2.0, "RPBE+D3(0)": 2.0}, "gap_between_the_cells_levels_at_Γ_eV": {"r²SCAN+rVV10": 1.39, "HSE06+D3(BJ)": 2.6}, "energy_of_deforming_the_sheet_alone_eV": 0.09}, "path": {"about": "In r²SCAN+rVV10 on the quicker settings, with the smearing's entropy. Here energies count from the first image, in which the gas is already near the sheet, at about -0.06 eV from the free gas. The images include the saddles that were climbed. The others are only roughly relaxed, on springs, and can lie a few per cent over those. Of two humps that mirror each other only one was climbed.", "images_height_A": [3.51, 3.21, 2.92, 2.63, 2.35, 2.06, 1.81, 1.64, 1.65, 1.4, 1.19, 0.91, 0.64, 0.37, 0.11, -0.16, -0.17, -0.62, -0.76, -1.02, -1.28, -1.56, -1.76, -1.95, -2.16, -2.41, -2.67, -2.95, -3.24, -3.54], "images_eV": [0.0, -0.02, -0.03, -0.04, -0.05, -0.05, -0.04, -0.03, -0.03, -0.01, 0.01, 0.04, 0.06, 0.07, 0.08, 0.08, 0.08, 0.09, 0.1, 0.05, -0.01, -0.04, -0.06, -0.06, -0.06, -0.05, -0.04, -0.02, -0.01, 0.01], "images_tilt_degrees": [8, 8, 9, 10, 13, 17, 18, 19, 16, 18, 20, 22, 22, 21, 20, 19, 19, 40, 61, 75, 85, 89, 81, 73, 67, 62, 60, 59, 59, 58], "images_cell_moment_muB": [2.0, 2.0, 2.0, 2.0, 2.0, 2.0, 2.0, 2.0, 2.0, 2.0, 2.0, 2.0, 2.0, 2.0, 2.0, 2.0, 2.0, 2.0, 2.0, 2.0, 2.0, 2.0, 2.0, 2.0, 2.0, 2.0, 2.0, 2.0, 2.0, 2.0], "saddles": [{"height_A": -0.17, "eV": 0.08}]}, "structures": {"about": "Cartesian positions in Å, from r²SCAN+rVV10, of the guest and then of 30 of the sheet's atoms about its way.", "cell": [[14.99, 8.654, 0.0], [-14.99, 8.654, 0.0], [0.0, 0.0, 14.0]], "empty": ["B 3.13 -1.81 -0.07", "N 4.38 -2.53 -0.04", "N 3.16 -0.39 -0.11", "B 4.37 0.36 -0.10", "N -3.14 1.81 0.05", "B -1.90 2.53 0.03", "N -1.88 3.96 0.00", "B -0.63 4.69 -0.02", "N 0.62 4.03 -0.05", "B 3.15 2.55 -0.13", "N 4.37 1.81 -0.11", "B 1.87 4.70 -0.06", "N 3.13 3.97 -0.09", "N -1.87 -4.70 0.07", "B -0.63 -4.00 0.05", "N 0.62 -4.69 0.02", "B 1.87 -3.96 -0.01", "N 1.91 -2.54 -0.06", "B -4.38 -1.80 0.08", "N -3.18 -2.55 0.11", "N -4.37 -0.35 0.08", "B -3.14 0.38 0.07", "H -0.63 -2.80 0.07", "H -2.31 -2.05 0.13", "H -2.08 -0.18 0.08", "H -0.88 1.89 0.03", "H 0.62 3.02 -0.07", "H 2.11 1.95 -0.18", "H 2.29 0.12 -0.13", "H 1.04 -2.04 -0.07"], "well_before_the_top": ["O 0.32 0.47 1.96", "O -0.31 -0.58 1.98", "B 3.13 -1.81 0.22", "N 4.38 -2.53 0.16", "N 3.16 -0.39 0.24", "B 4.37 0.36 0.17", "N -3.14 1.81 -0.21", "B -1.90 2.53 -0.23", "N -1.88 3.96 -0.15", "B -0.63 4.69 -0.10", "N 0.62 4.02 -0.07", "B 3.15 2.54 0.10", "N 4.37 1.81 0.13", "B 1.87 4.70 -0.01", "N 3.13 3.97 0.04", "N -1.87 -4.69 -0.01", "B -0.63 -4.00 0.05", "N 0.62 -4.69 0.10", "B 1.87 -3.96 0.15", "N 1.92 -2.55 0.23", "B -4.38 -1.80 -0.12", "N -3.17 -2.55 -0.11", "N -4.37 -0.35 -0.17", "B -3.14 0.38 -0.24", "H -0.63 -2.80 0.05", "H -2.30 -2.05 -0.13", "H -2.09 -0.18 -0.33", "H -0.89 1.90 -0.31", "H 0.62 3.02 -0.08", "H 2.11 1.95 0.13", "H 2.29 0.12 0.27", "H 1.04 -2.04 0.26"], "bonded_minimum": ["O -2.05 -0.28 0.93", "O -1.09 0.53 1.67", "B 3.12 -1.82 0.16", "N 4.37 -2.54 0.09", "N 3.15 -0.40 0.14", "B 4.35 0.35 0.02", "N -3.14 1.82 0.17", "B -1.94 2.53 -0.14", "N -1.90 3.95 -0.22", "B -0.65 4.68 -0.30", "N 0.61 4.02 -0.39", "B 3.13 2.53 -0.17", "N 4.35 1.80 -0.07", "B 1.86 4.69 -0.29", "N 3.11 3.96 -0.23", "N -1.89 -4.72 0.16", "B -0.65 -4.02 0.22", "N 0.60 -4.71 0.16", "B 1.86 -3.98 0.17", "N 1.90 -2.56 0.24", "B -4.39 -1.82 0.22", "N -3.19 -2.58 0.26", "N -4.37 -0.36 0.26", "B -3.17 0.41 0.45", "H -0.65 -2.83 0.32", "H -2.33 -2.09 0.40", "H -0.62 0.99 0.95", "H -0.94 1.90 -0.40", "H 0.62 3.02 -0.45", "H 2.09 1.93 -0.19", "H 2.27 0.10 0.18", "H 1.03 -2.06 0.31"], "top_of_the_path": ["O 0.30 -0.16 0.40", "O -0.05 0.01 -0.76", "B 3.16 -1.83 -0.65", "N 4.40 -2.54 -0.42", "N 3.21 -0.40 -0.74", "B 4.39 0.36 -0.48", "N -3.17 1.83 0.63", "B -1.93 2.56 0.70", "N -1.89 3.97 0.45", "B -0.63 4.69 0.32", "N 0.62 4.02 0.25", "B 3.15 2.54 -0.25", "N 4.38 1.81 -0.35", "B 1.87 4.68 0.08", "N 3.12 3.96 -0.07", "N -1.86 -4.68 -0.06", "B -0.62 -3.99 -0.24", "N 0.62 -4.69 -0.34", "B 1.89 -3.98 -0.47", "N 1.95 -2.58 -0.73", "B -4.38 -1.80 0.32", "N -3.17 -2.55 0.26", "N -4.39 -0.35 0.46", "B -3.18 0.39 0.70", "H -0.63 -2.80 -0.32", "H -2.30 -2.04 0.31", "H -2.17 -0.17 0.97", "H -0.93 1.96 0.96", "H 0.62 3.01 0.31", "H 2.11 1.95 -0.33", "H 2.35 0.11 -0.88", "H 1.08 -2.09 -0.87"]}, "notes_on_the_results": {"doubts": ["At the bonded minimum the guest has pulled one of the sheet's atoms from its place."]}, "run_times": ["r²SCAN+rVV10 relaxations of the perfect sheet's unit in VASP, at eight lattice constants (2 atoms): 412 s on 8 vCPUs (AMD EPYC).", "starting structures, relaxed by the learned potential PET-MAD-S 1.6, 2 runs (94 atoms): 77 to 302 s each on 4 vCPUs (AMD EPYC, Intel Xeon).", "r²SCAN+rVV10 relaxation in VASP, with any trials of other spin states, 11 runs (94 to 96 atoms): 552 to 9,224 s each on 16 vCPUs (AMD EPYC, Intel Xeon).", "r²SCAN+rVV10 relaxation in VASP, with any trials of other spin states (2 atoms): 500 s on 8 vCPUs (AMD EPYC).", "a search for resting places and paths, by the learned potential PET-MAD-S 1.6 (96 atoms): 881 s on 8 vCPUs (Intel Xeon).", "r²SCAN+rVV10 relaxation of one image across its path, in VASP, 107 runs (96 atoms): 823 to 6,367 s each on 16 vCPUs (AMD EPYC, Intel Xeon).", "r²SCAN+rVV10 search for a saddle in VASP, which didn't settle, 3 runs (96 atoms): 13,270 to 25,975 s each on 16 vCPUs (AMD EPYC).", "r²SCAN+rVV10 search for a saddle in VASP, with the guest's vibrations and any trials of other spin states there, 3 runs (96 atoms): 15,481 to 21,668 s each on 16 vCPUs (AMD EPYC, Intel Xeon).", "single points in VASP, with any trials of other spin states, by r²SCAN+rVV10, rev-vdW-DF2, RPBE+D3(0), 4 runs (94 to 96 atoms): 954 to 2,928 s each on 16 vCPUs (AMD EPYC).", "single points in VASP, with any trials of other spin states, by r²SCAN+rVV10, HSE06+D3(BJ), 4 runs (94 to 96 atoms): 549 to 2,214 s each on 32 vCPUs (AMD EPYC, Intel Xeon).", "single points in VASP, with any trials of other spin states, by r²SCAN+rVV10 (94 atoms): 370 s on 16 vCPUs (AMD EPYC).", "the guest's vibrations by finite differences, in r²SCAN+rVV10, in VASP (2 atoms): 1,235 s on 8 vCPUs (AMD EPYC).", "single points in VASP, with any trials of other spin states, by r²SCAN+rVV10, rev-vdW-DF2, RPBE+D3(0) (2 atoms): 581 s on 8 vCPUs (AMD EPYC).", "single points in VASP, with any trials of other spin states, by r²SCAN+rVV10, HSE06+D3(BJ) (2 atoms): 526 s on 8 vCPUs (Intel Xeon).", "single points in VASP, with any trials of other spin states, by r²SCAN+rVV10 (2 atoms): 155 s on 8 vCPUs (AMD EPYC)."]}